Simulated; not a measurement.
{"formula": "MnFe(PO4)2", "space_group": "Pmn2_1", "property": "band gap and magnetic moments under pressure", "method": {"name": "r²SCAN+U (U = 1.7 eV on Mn and 2.5 eV on Fe), from cells of slightly less and more volume with the shape and atoms relaxed, at 0 K", "program": "dft", "known_error": "In our tests of r²SCAN on nine mostly stiff crystals without moments, the gap's dE/d ln V was on average 1.0 eV from the measured one and its dE/dP 7 meV per GPa, though a soft crystal's error per GPa can be many times that, and those tests say nothing of a magnet's slopes."}, "notes": ["The remaining notes are on the crystal's structure and ground state.", "In our tests on oxides, the gap in r²SCAN with a U missed measured ones by 0.5 eV on average, and was about as often too wide as too narrow.", "r²SCAN+U can choose the wrong magnetic order, or give one to a crystal that really has none."], "values": {"gap_slope_with_pressure_meV_per_GPa": -38.0, "gap_slope_with_log_volume_eV": 2.03, "least_direct_gap_slope_with_log_volume_eV": 2.26, "log_moment_slope_with_log_volume": 0.1, "hydrostatic_bulk_modulus_GPa": 53.5}, "structure": {"cell": {"a": 5.898, "b": 9.765, "c": 4.81}, "sites": [["Mn", "2a", 0, 0.0354, 0], ["Fe", "2a", 0, 0.5249, 0.377], ["P", "2a", 0, 0.3446, 0.8255], ["P", "2a", 0, 0.8487, 0.5205], ["O", "2a", 0, 0.1914, 0.7655], ["O", "2a", 0, 0.3688, 0.136], ["O", "2a", 0, 0.6951, 0.5708], ["O", "2a", 0, 0.8735, 0.2061], ["O", "4b", 0.2021, 0.4189, 0.6777], ["O", "4b", 0.2035, 0.9185, 0.6665]], "relaxed_in": "r²SCAN+U (U = 1.7 eV on Mn and 2.5 eV on Fe)", "starting_structure": "a calculated one from the Alexandria database"}, "ground_state": {"method": "r²SCAN+U", "program": "dft", "energy_above_hull_meV_per_atom": 11, "band_gap_eV": 1.6, "magnetic_order": "antiferromagnetic"}, "notes_on_the_results": {"notes": ["With 2% less and more volume (steps of 0.02 in ln V), and the shape and atoms relaxed, in the same magnetic order, the pressure changes by +1.12 and −1.02 GPa, which is a bulk modulus of 53.5 GPa. Each 1% of volume changes a by 0.34%, b by 0.28% and c by 0.37%.", "The r²SCAN+U gap changes by −39 meV when squeezed and by +43 meV when stretched, so dE/d ln V is 2.03 eV and dE/dP is −38.0 meV per GPa.", "The least direct gap changes by −43 meV when squeezed and by +47 meV when stretched, so its dE/d ln V is 2.26 eV and its dE/dP is −42.3 meV per GPa.", "The integral of the spin density's size, which is 0.74 μB per atom, changes by −0.19% when squeezed and by +0.21% when stretched, so d ln m/d ln V is 0.10."]}, "run_times": {"this_property": ["r²SCAN+U relaxation in a fixed cell, 6 runs (24 atoms, 144 k-points, spin-polarised): from 55 s (2 steps) to 2.0 min (6 steps) on 16 vCPUs (AMD EPYC), summing to 9.0 min.", "r²SCAN+U single point with band energies, 3 runs (24 atoms, 144 k-points, spin-polarised): from 60 s (bands at 92 k-points) to 76 s (bands at 93 k-points) on 16 vCPUs (AMD EPYC), summing to 3.4 min.", "Together these used 3.3 vCPU-hours."]}}